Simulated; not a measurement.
{"formula": "TaCo4B2", "space_group": "Cmmm", "property": "Bader charges", "method": {"name": "r²SCAN, with Bader's analysis of the density", "program": "our DFT code", "known_error": "In our tests on over 100 crystals, our DFT code's and VASP's mean charges of an element differed by 0.01 e in the median, and by about 0.3 e at most, in perchlorates, where our DFT code's match a calculation with all the electrons."}, "notes": ["A Bader charge is not an oxidation state: in a salt it's usually smaller, and in an alloy it also counts how the atoms share the space.", "Our own script averages the atoms' charges, and gives any maximum of the density on a bond between two like atoms of a non-metal or metalloid to those atoms.", "Electrons between the atoms, as in an electride, count as an atom's unless the density has a maximum there.", "The values leave out spin–orbit coupling.", "The remaining notes are on the crystal's structure and ground state.", "r²SCAN puts the magnetic metals Cr, Fe and Co too low in energy beside many of their compounds, so one that has been made can seem unstable, most of all where that element is among its competing phases.", "r²SCAN can give a metal moments that are too large, or that the real one lacks, and can choose the wrong order."], "structure": {"cell": {"a": 3.363, "b": 12.197, "c": 3.367}, "sites": [["Ta", "2a", 0, 0, 0], ["Co", "4i", 0, 0.3201, 0], ["Co", "4j", 0, 0.1766, 0.5], ["B", "4j", 0, 0.4285, 0.5]], "relaxed_in": "r²SCAN", "starting_structure": "a calculated one from the Alexandria database"}, "values": {"mean_charges_e": {"Ta": 1.68, "Co": -0.03, "B": -0.77}, "mean_basin_volumes_Å3": {"Ta": 12.0, "Co": 9.9, "B": 8.7}}, "ground_state": {"method": "r²SCAN", "program": "our DFT code", "energy_above_hull_meV_per_atom": 91, "magnetic_order": "ferromagnetic"}, "run_times": {"this_property": ["Our DFT code, r²SCAN single point with Bader charges (7 atoms, 1,280 k-points, spin-polarised): 21 s on 16 vCPUs (AMD EPYC)."]}}